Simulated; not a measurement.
{"formula": "Rb2ThBr4F2", "space_group": "C2/m", "property": "band gap", "method": {"name": "HSE06, without phonons or spin–orbit coupling, but for the values that name the coupling", "program": "dft"}, "notes": ["The change that spin–orbit coupling makes to the gap is from HSE06 made self-consistent with it.", "Coordinates of k are in the reciprocal axes of the conventional cell."], "values": {"band_gap_eV": 5.1, "gap_type": "indirect", "valence_top_at": "zone-boundary point k = (0, 0, 0.5)", "conduction_bottom_at": "Γ", "least_direct_gap_eV": 5.33, "least_direct_gap_at": "Γ", "band_gap_with_spin_orbit_eV": 5.08, "least_direct_gap_with_spin_orbit_eV": 5.29}, "structure": {"cell": {"a": 11.968, "b": 8.041, "c": 5.852, "beta": 101.68}, "sites": [["Rb", "4i", 0.3316, 0, 0.6763], ["Th", "2a", 0, 0, 0], ["Br", "8j", 0.108, 0.2626, 0.7874], ["F", "4i", 0.1424, 0, 0.2888]], "relaxed_in": "r²SCAN+rVV10", "starting_structure": "a calculated one from the Alexandria database"}, "ground_state": {"method": "r²SCAN+rVV10", "program": "dft", "energy_above_hull_meV_per_atom": 71, "band_gap_eV": 4.47, "band_gap_with_spin_orbit_eV": 4.45, "magnetic_order": "none"}, "notes_on_the_results": {"on_the_method": {"known_error": "In our tests on ten ionic halides to which it gave 4 to 6 eV, HSE06 was 1.1 to 2.6 eV narrower than the measured band gap."}}, "run_times": {"this_property": ["HSE06 single point with band energies, 2 runs (9 atoms): 7 s (12 k-points, bands at 1 k-point) and 8 s (30 k-points, bands at 4 k-points) on 16 vCPUs (Intel Xeon).", "HSE06+SOC single point with band energies (9 atoms, 12 k-points, bands at 1 k-point): 23 s on 16 vCPUs (AMD EPYC).", "Together these used 10 vCPU-minutes."]}}